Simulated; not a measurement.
{"property": "capture of carriers at a defect's level", "host": "4H-SiC", "formula": "SiC", "space_group": "P6_3mc", "defect": "B on a site of Si next to Cl on a site of C", "symbol": "B_Si–Cl_C", "level": "(+2/+1)", "lies_on": "the hexagonal site of C and the quasi-cubic site of Si", "series": ["Capture at the levels of B_Si–Cl_C in 4H-SiC", "Capture at the (+2/+1) level of B_Si in 4H-SiC, alone and with a neighbouring defect", "Capture at the (+2/+1) level of Cl_C in 4H-SiC, alone and with a neighbouring defect"], "method": "Every value is calculated by DFT, and not measured, in our plane-wave PAW DFT code. Each is under its method's name: the screened hybrid HSE06; DD-r²SCAN, which is r²SCAN with a share of 1/ε∞ = 0.151 of unscreened exact exchange; the middle-range hybrid HISS; or plain r²SCAN, whose gap is too narrow. The cell has 160 sites, on r²SCAN's lattice, with a shifted 2×2×2 k-mesh and smooth cutoffs centred on 390 eV (HSE06, DD-r²SCAN, HISS and r²SCAN). Each charge's start came from a search of many sites, shapes and spins in r²SCAN and HSE06, on an earlier build. HSE06 relaxed those starts. To find two states that a downhill path joins, one charge's structure is then given the other charge and relaxed. Each method relaxed both states at those spins, and followed each along the line through the minima, with closed shells kept unpolarised. Lower electronic states were searched for at both minima's structures, and not at the other points. The points take a looser SCF tolerance than the default, which moved a test's energy by under 0.2 meV. Where the carrier leaves its orbital on the defect, the difference of the two curves is extended as a straight line. Levels have Kumagai and Oba's correction (Phys. Rev. B 89, 195205), and count from that method's own band edges. The ions beyond the cell are added, as a second vibration that a point charge displaces, to the relaxation energies, Huang–Rhys factors, light, barriers and cross-sections. Cross-sections follow Alkauskas, Yan and Van de Walle (Phys. Rev. B 90, 075202), on each method's anharmonic curves. All take HSE06's electron–phonon coupling with the bands within 26 meV of the edge, uncorrected for the cell's charge, and a point charge's Sommerfeld factor at HSE06's harmonic mean mass. That analysis is by our own code. There is no spin–orbit coupling, dispersion term, vibrational entropy or narrowing of the gap by vibrations.", "lab_check": {"result": "This kind missed most of the marks that were set before it was compared with measurements. Only its levels passed. The figures are HSE06's, mostly for Si, Ge and GaN, and no gate oxide or silicon nitride was checked.", "levels": "Passed in HSE06 and DD-r²SCAN, and missed in the other two. 55 of 57 were found, and missed by 0.13 eV on average (10% of the gap), and by up to 0.67. DD-r²SCAN's missed by 0.13, HISS's by 0.18 and r²SCAN's by 0.28. Differences within a host missed by 0.14 eV, which is 90% of their mean size, though those over 0.2 eV had the right sign in 93% of pairs. The only three in oxides (Ga₂O₃ and ZnO) were all about 0.4 eV too shallow (34 to 71% of their depth). HSE06's gaps of GaN and AlN are 8% too narrow, and the other hybrids' 5 to 16% too wide. Oxides' gaps may be further off.", "relaxation_energies": "Missed. 20 were too large by 0.17 eV on average (53% of the measured mean), as an offset and not a factor, and the other hybrids' were larger still. In GaN about 0.07 eV of that comes from how the measured ones are defined. Changes within a host were good to 28%, and those over 0.1 eV had the right sign in 96% of pairs. Ten phonon energies were 37% too low, largely as they leave out the ions beyond the cell.", "light": "Missed. All 16 energies were too low, by 0.45 eV on average (17%; DD-r²SCAN's missed by 12% and HISS's by 11%) and by up to 1.3 in ZnO, though changes over 0.2 eV within a host all had the right sign. Ten widths in GaN were within 11% on average, but their order was unreliable.", "cross_sections": "Missed badly. 30 of 44 got a value. The 16 that release under three times their relaxation energy were off by a median factor of 10, and by up to 10⁵. The other 14 were off by a median factor of about 6,000, and by up to 10¹⁰ or more, nearly all too low, as were all 7 at attractive centres.", "barriers": "Missed. The cross-sections' own had a value for only 11, which missed by 0.02 eV on average, or as much as their size. Of the 16 classical barriers on the curves, 8 were under 0.1 eV, and the rest were 0.12 to 2.3 eV. So a high barrier or a small cross-section here doesn't show that the real capture is slow."}, "known_error": "A random sample, of 69 levels of 25 defects, was repeated in HSE06 in a cell about twice as large, at one k-point. In gaps over 2 eV the levels moved by 0.3% of the gap on average, the relaxation energies by 1.5% of their mean and the barriers by 5% of theirs. In narrower gaps those were 1.3%, 7% and 27%, the last mostly in a few cases. Cross-sections typically moved under twofold, but at worst by over 10⁵ (in Ge). By the later, fuller set of those repeats, about one in nine distances between the minima, and one in seven Huang–Rhys factors, moved by 10% or more. Searching 26 crossings in all coordinates changed their barriers by about 20% of their mean, and lowered 5 by over 0.1 eV. In a small cell, VASP's HSE06 repeated 172 sums of the two relaxation energies to 0.3% of their mean in the wider gaps, and to 0.5% in the narrower. In one more it ended in another electronic state, and was 55% higher. A barrier that rests on an extended curve is rough. Searching 61 defects again, with three times the random moves, found a lower state at 7 of their 183 stable charges (4%).", "definitions": "Q is the mass-weighted distance along the straight line from the higher charge's minimum (x = 0) to the lower's (x = 1). A charge's relaxation energy is its energy at the other's structure above its own minimum. Its phonon energy is from the cell's curvature along Q about that minimum, and its Huang–Rhys factor counts the phonons in its relaxation. A barrier on the curves is the least classical energy at which the two states meet, with the carrier at its band's edge. Tunnelling or a crossing off the line can make a real activation energy far lower, and a repulsive centre's field adds to it. Marcus's is (released − λ)²/4λ, for the mean relaxation energy λ, where the two are within twofold. A capture is inverted if it releases more than the final charge's relaxation energy. Light's energies are vertical ones, between the level and that band's edge. They're given where they lie in the gap and both charges keep the carrier on the defect, and don't show that it glows. A width is at half height, for a Gaussian. It takes one vibration along the line for all those in the cell, and so is narrower than they would give wherever soft and stiff ones both take part. A cross-section is for direct capture by many phonons alone, into one final structure, and is the coefficient over √(3kT/m), with the density-of-states mass. It leaves out capture through excited or hydrogen-like states, other vibrations, Auger capture and light, so a real one can be far larger. The carrier is taken to be in its band, though many oxides trap holes by themselves. A host's atom between the sites, with an empty site beside it, has sometimes just swung aside by about 1 Å, with its bonds whole. A small v is a vacancy.", "notes_with_values_in_HSE06_unless_they_name_another_method": ["Some of these results are doubtful; see the notes after them."], "band_gap_eV": {"HSE06": 3.14, "DD-r²SCAN": 3.5, "HISS": 3.68, "r²SCAN": 2.61}, "level_above_valence_band_eV": {"HSE06": 2.27, "DD-r²SCAN": 2.35, "HISS": 2.63, "r²SCAN": 1.78}, "distance_between_the_minima_u½Å": {"HSE06": 1.41, "DD-r²SCAN": 1.49, "HISS": 1.51, "r²SCAN": 1.4}, "longest_move_of_an_atom_Å": {"HSE06": 0.24, "DD-r²SCAN": 0.26, "HISS": 0.26, "r²SCAN": 0.24}, "part_of_each_relaxation_energy_from_ions_beyond_the_cell_eV": 0.09, "states": [{"charge": 2, "net_spin_μB": 0, "structure_in_HSE06": "One Cl lies on a 4-fold site of C, with 3 Si at 2.24 to 2.25 Å and 1 B at 2.36 Å. One B lies 0.50 Å from a 4-fold site of Si, with 3 C at 1.64 to 1.65 Å. Those two atoms are 2.36 Å apart.", "relaxation_energy_eV": {"HSE06": 0.66, "DD-r²SCAN": 0.75, "HISS": 0.78, "r²SCAN": 0.66}, "phonon_energy_meV": {"HSE06": 51, "DD-r²SCAN": 53, "HISS": 53, "r²SCAN": 52}, "Huang_Rhys_factor": {"HSE06": 12.0, "DD-r²SCAN": 13.0, "HISS": 14.0, "r²SCAN": 12.0}}, {"charge": 1, "net_spin_μB": 1, "structure_in_HSE06": "One Cl lies on a 4-fold site of C, with 3 Si at 2.20 to 2.49 Å and 1 B at 2.35 Å. One B lies 0.48 Å from a 4-fold site of Si, with 3 C at 1.64 to 1.65 Å. Those two atoms are 2.35 Å apart.", "relaxation_energy_eV": {"HSE06": 0.35, "DD-r²SCAN": 0.48, "HISS": 0.49, "r²SCAN": 0.37}, "phonon_energy_meV": {"HSE06": 44, "DD-r²SCAN": 48, "HISS": 49, "r²SCAN": 44}, "Huang_Rhys_factor": {"HSE06": 6.6, "DD-r²SCAN": 8.9, "HISS": 8.8, "r²SCAN": 7.1}}], "electron_capture": {"reaction": "B_Si–Cl_C(+2) + e⁻ → B_Si–Cl_C(+1)", "centre": "attractive", "energy_released_eV": {"HSE06": 0.87, "DD-r²SCAN": 1.16, "HISS": 1.05, "r²SCAN": 0.83}, "barrier_on_the_curves_eV": {"HSE06": "not found, as the level stops moving", "DD-r²SCAN": "not found, as the level stops moving", "HISS": "not found, as the level stops moving", "r²SCAN": "not found, as the level stops moving"}, "Marcus's_barrier_eV": {"HSE06": 0.07, "DD-r²SCAN": 0.12, "HISS": 0.07, "r²SCAN": 0.05}, "emitted_light_eV": {"HSE06": 0.52, "DD-r²SCAN": 0.68, "HISS": 0.56, "r²SCAN": 0.46}, "its_width_at_0_K_eV": {"HSE06": 0.27, "DD-r²SCAN": 0.27, "HISS": 0.27, "r²SCAN": 0.27}, "absorbed_light_that_frees_the_carrier_eV": {"HSE06": 1.53, "DD-r²SCAN": 1.91, "HISS": 1.83, "r²SCAN": 1.49}, "no_cross_section": "The curves give none."}, "hole_capture": {"reaction": "B_Si–Cl_C(+1) + h⁺ → B_Si–Cl_C(+2)", "centre": "repulsive", "energy_released_eV": {"HSE06": 2.27, "DD-r²SCAN": 2.35, "HISS": 2.63, "r²SCAN": 1.78}, "Marcus's_barrier_eV": {"HSE06": 1.54, "DD-r²SCAN": 1.22, "HISS": 1.57, "r²SCAN": 0.78}, "emitted_light_eV": {"HSE06": 1.61, "DD-r²SCAN": 1.6, "HISS": 1.85, "r²SCAN": 1.12}, "its_width_at_0_K_eV": {"HSE06": 0.47, "DD-r²SCAN": 0.49, "HISS": 0.5, "r²SCAN": 0.47}, "absorbed_light_that_frees_the_carrier_eV": {"HSE06": 2.62, "DD-r²SCAN": 2.83, "HISS": 3.12, "r²SCAN": 2.15}, "doubts_on_the_cross_section": "In HSE06 the capture releases over three times its relaxation energy, where one vibration gives far too little, and other routes usually take over.", "direct_multiphonon_cross_section_at_300_K_cm²": {"HSE06": "under 1e-24", "DD-r²SCAN": "under 1e-24", "HISS": "under 1e-24", "r²SCAN": 1.1e-22}, "in_HSE06": {"coupling_eV_per_u½Å": 0.008, "coupling_taken_at": "B_Si–Cl_C(+2)", "Sommerfeld_factor_at_300_K": 0.0028}}, "agreement_between_methods": {"the_level_lies": {"in the gap's upper half": "HSE06, DD-r²SCAN, HISS and r²SCAN"}, "the_electron's_capture_is": {"inverted": "HSE06, DD-r²SCAN, HISS and r²SCAN"}, "the_hole's_capture_is": {"inverted": "HSE06, DD-r²SCAN, HISS and r²SCAN"}, "range_of_λ_among_the_hybrids_as_percent_of_its_mean": 23}, "atoms_in_HSE06": {"orbital_that_takes_the_carrier": "By Löwdin's projections at x = 0.5 and one k-point, which can make like atoms differ, it has 29% on Si1 (mostly p), and 15% on the half of the atoms that is furthest from the defect.", "bonds_and_near_distances_that_change_most_Å_from_+2_to_+1": ["Si1–Cl1 2.242 → 2.489", "Si1–Si5 2.853 → 2.634", "Si6–Si1 2.846 → 2.636", "Si1–Si4 2.845 → 2.637", "Si3–Cl1 2.254 → 2.206", "Si2–Cl1 2.244 → 2.203"], "columns": "atom | place at x = 0, in Å from the defect's middle | move to x = 1, in Å | moments at x = 0 and 1, in μB | Bader charges likewise", "nearest_atoms": ["Cl1 | 0.00 -1.11 -0.40 | -0.01 0.00 0.00 | 0.00 0.02 | -0.88 -0.85", "B1 | 0.00 1.11 0.40 | -0.01 -0.01 -0.01 | 0.00 0.01 | 1.87 1.86", "C1 | -1.41 1.51 -0.33 | -0.01 0.01 0.00 | 0.00 0.00 | -2.72 -2.72", "C2 | 1.41 1.52 -0.33 | 0.00 0.00 0.00 | 0.00 0.00 | -2.71 -2.72", "C3 | 0.00 0.70 1.99 | 0.00 0.00 0.00 | 0.00 0.00 | -2.72 -2.73", "Si1 | 1.82 -2.19 0.34 | 0.20 -0.11 0.09 | 0.00 0.25 | 2.85 2.45", "Si2 | -1.82 -2.19 0.34 | 0.02 0.02 -0.02 | 0.00 0.01 | 2.85 2.86", "Si3 | 0.00 -1.14 -2.65 | 0.00 0.00 0.05 | 0.00 0.00 | 2.84 2.85", "C4 | 1.54 -2.02 2.13 | -0.02 0.01 0.03 | 0.00 0.04 | -2.85 -2.91", "Si4 | 4.66 -2.02 0.23 | -0.02 -0.01 0.01 | 0.00 0.06 | 2.86 2.84", "Si5 | 3.10 -2.92 2.78 | -0.01 0.00 -0.03 | 0.00 0.07 | 2.85 2.83", "Si6 | 3.11 -4.73 0.23 | -0.01 0.03 0.01 | 0.00 0.06 | 2.86 2.84"]}, "curves_in_HSE06": {"columns": "x | Q in u½Å | the cell's energy in eV above its own minimum, of B_Si–Cl_C(+2) | of B_Si–Cl_C(+1). Brackets mark a point that the curve leaves out, as one charge's electrons are changing their state there or before it, and a dash one that wasn't obtained.", "points": ["-1.74 | -2.45 | 2.652 | (2.888)", "-1.35 | -1.89 | 1.441 | (1.722)", "-0.48 | -0.68 | 0.157 | 0.483", "0.00 | 0.00 | 0.000 | 0.260", "0.25 | 0.35 | 0.038 | 0.179", "0.50 | 0.70 | 0.148 | 0.094", "0.75 | 1.06 | 0.326 | 0.027", "1.00 | 1.41 | 0.570 | 0.000", "1.59 | 2.24 | 1.409 | 0.191", "2.02 | 2.85 | 2.268 | 0.627", "2.48 | 3.49 | 3.429 | 1.419", "2.95 | 4.15 | 4.911 | 2.615"]}, "host_crystal": {"primitive_cell_Å": ["3.0779 0.0000 0.0000", "-1.5390 2.6655 0.0000", "0.0000 0.0000 10.0772"], "supercell_matrix": [[0, 4, 0], [2, -1, -1], [-5, -2, 0]], "nearest_image_Å": 12.3, "means_over_directions_in_r²SCAN": {"optical_permittivity": 6.64, "static_permittivity": 10.0, "mean_longitudinal_optical_phonon_meV": 121}, "masses_of_one_band_and_valley_in_HSE06": {"electron": {"density_of_states": 0.35, "harmonic_mean": 0.34}, "hole": {"density_of_states": 1.6, "harmonic_mean": 0.68}}}, "notes_on_the_results": {"notes_with_values_in_HSE06_unless_they_name_another_method": ["In HSE06, DD-r²SCAN, HISS and r²SCAN the level stops moving along the line before it reaches the conduction band. An excited state, which an extended curve may follow, or other motions could still take it there, so this doesn't show that electrons are captured slowly.", "In HSE06, DD-r²SCAN, HISS and r²SCAN the carrier moves to other atoms on the way to the conduction band, and the curves follow it. Its first orbital might still reach the band."]}, "run_times": ["HSE06 relaxation and search for lower electronic states in our DFT code, 3 runs (160 atoms): 23 to 29 s each on one H100.", "HSE06 in our DFT code: both charges' relaxations, the points of both curves, and the searches for lower electronic states (160 atoms): 173 s on one H100.", "HSE06 relaxation of the perfect supercell, and band edges in the primitive cell, in our DFT code (160 atoms): 12 s on one H200.", "HSE06 electron–phonon couplings with the band edges in our DFT code (160 atoms): 97 s on one H100.", "DD-r²SCAN in our DFT code: both charges' relaxations, the points of both curves, and the searches for lower electronic states (160 atoms): 214 s on one H100.", "DD-r²SCAN relaxation of the perfect supercell, and band edges in the primitive cell, in our DFT code (160 atoms): 15 s on one H100.", "HISS in our DFT code: both charges' relaxations, the points of both curves, and the searches for lower electronic states (160 atoms): 195 s on one H100.", "HISS relaxation of the perfect supercell, and band edges in the primitive cell, in our DFT code (160 atoms): 33 s on one H200.", "r²SCAN in our DFT code: both charges' relaxations, the points of both curves, and the searches for lower electronic states (160 atoms): 895 s on 32 vCPUs (AMD EPYC 9755).", "r²SCAN relaxation of the perfect supercell, and band edges in the primitive cell, in our DFT code (160 atoms): 17 s on 32 vCPUs (AMD EPYC)."]}